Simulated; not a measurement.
{"formula": "Mg2Cu2Al", "space_group": "Immm", "property": "electric field gradients and quadrupole couplings", "method": {"name": "r²SCAN", "program": "dft", "known_error": "In our tests on 74 crystals, 83 quadrupole couplings of various elements lay typically 10% from the measured ones, and within 25% four times in five, though small ones can be far off."}, "notes": ["The gradients are for atoms at rest. Vzz is the tensor's principal value of largest size. A coupling is the size of eQVzz/h, for the isotope's tabulated quadrupole moment Q (Stone, IAEA, INDC(NDS)-0833, 2021)."], "caution": "Some of these results are doubtful; see the notes after them.", "structure": {"cell": {"a": 4.095, "b": 5.091, "c": 7.767}, "sites": [["Mg", "4i", 0, 0, 0.3065], ["Cu", "4g", 0, 0.26, 0], ["Al", "2b", 0, 0.5, 0.5]], "relaxed_in": "r²SCAN", "starting_structure": "a calculated one from the Alexandria database"}, "values": {"sites": {"Mg": {"Vzz_1e21_V_per_m2": -0.65, "asymmetry": 0.23, "isotope": "25Mg", "quadrupole_coupling_size_MHz": 3.11, "highest_NQR_line_MHz": 0.924}, "Cu": {"Vzz_1e21_V_per_m2": -4.16, "asymmetry": 0.9, "Vzz_axis": "along b (towards a neighbouring Cu)", "isotope": "63Cu", "quadrupole_coupling_size_MHz": 22.1, "highest_NQR_line_MHz": 12.5}, "Al": {"Vzz_1e21_V_per_m2": 4.17, "asymmetry": 0.43, "isotope": "27Al", "quadrupole_coupling_size_MHz": 14.8, "highest_NQR_line_MHz": 4.29}}}, "ground_state": {"method": "r²SCAN", "program": "dft", "energy_above_hull_meV_per_atom": 64, "magnetic_order": "none"}, "notes_on_the_results": {"notes": ["By Löwdin's projections, Cu's d orbitals hold 9.79 electrons, and dxy + dx²−y² − (dxz + dyz)/2 − dz² is +0.01, with z along the axis of Vzz. These counts move charge from anions to cations, so they compare only between sites with like neighbours, and to about 0.03 electron. A positive imbalance makes Vzz more positive, but uneven p orbitals, which aren't counted, often outweigh it.", "At Mg and Al, a coarser mesh of k-points may change the gradient by up to a quarter, or by 0.04 × 10²¹ V/m² where it is small.", "Where the asymmetry is near 1, Vzz's sign and axis say little."]}, "run_times": {"this_property": ["r²SCAN single point with electric field gradients (5 atoms, 4,800 k-points): 12 s on 16 vCPUs (AMD EPYC).", "r²SCAN single point with electric field gradients (5 atoms, 2,400 k-points): 19 s on 4 vCPUs (AMD EPYC).", "r²SCAN single point (5 atoms, 1,152 k-points): 16 s on 4 vCPUs (AMD EPYC).", "Together these used 5.5 vCPU-minutes."]}}